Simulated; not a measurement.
{"formula": "Tl2PbNpF8", "space_group": "I-4m2", "property": "Mössbauer parameters", "of": {"nucleus": "237Np"}, "method": {"name": "r²SCAN", "program": "dft", "known_error": "In our tests its isomer shifts missed 6 measured ones by 6 mm/s on average, of a range of 92."}, "notes": ["The parameters are for atoms at rest. They are calculated with harder PAW data than usual. Velocities are for the γ ray of 59.54 keV. They are calculated without the U, on the structure and in the magnetic order that r²SCAN+U gave. The coupling is eQVzz, for the ground level's tabulated quadrupole moment Q of +3886 mb (Stone, IAEA, INDC(NDS)-0833, 2021).", "The isomer shift is against NpAl₂, from the density at the nucleus by a straight line that is fitted to the measured shifts of 6 sites. So few sites, of which only one is in a metal, make the known error itself unsure. The one of Np(VI) was missed by 16 mm/s when it was left out of the fit. We haven't compared this nucleus's calculated couplings with measured ones.", "Spin–orbit coupling is left out, which can move the gradients at and beside Tl, Pb and Np. In our tests it moved some heavy elements' by next to nothing, and Bi's in Bi₂Se₃ by over half.", "The gradients are those of the magnetic state, whose order, uneven filling of the orbitals or slight distortion can give a site a gradient or an asymmetry that the structure's symmetry forbids.", "The remaining notes are on the crystal's structure and ground state.", "The ground state's moments on neptunium are the spins alone, without the orbital moments that spin–orbit coupling brings. The real moments on neptunium, and their order, may be quite different, or they may vanish.", "With spin–orbit coupling a gap in r²SCAN+U is usually too narrow, so it needn't be nearer the real one than the gap without.", "r²SCAN+U can choose the wrong magnetic order, or give one to a crystal that really has none."], "caution": "The crystal's structure or ground state is in some doubt; see the notes after the results.", "values": {"sites": {"Np": {"isomer_shift_mm_per_s": -4, "quadrupole_coupling_mm_per_s": null}}}, "structure": {"cell": {"a": 6.166, "c": 11.383}, "sites": [["Tl", "2a", 0, 0, 0], ["Tl", "2c", 0, 0.5, 0.25], ["Pb", "2b", 0, 0, 0.5], ["Np", "2d", 0, 0.5, 0.75], ["F", "16j", 0.2033, 0.2747, 0.6337]], "relaxed_in": "r²SCAN+U (U = 1 eV on Np)", "starting_structure": "a calculated one from the Alexandria database"}, "ground_state": {"method": "r²SCAN+U", "program": "dft", "energy_above_hull_meV_per_atom": 20, "magnetic_order": "ferromagnetic", "kind_of_order_is_decided_in_this_method": false}, "notes_on_the_results": {"notes": ["At Np the calculation gives a quadrupole coupling eQVzz of +0.05 mm/s, from Vzz = +0.027 along c and η = 0, with Vzz in 10²¹ V/m².", "No quadrupole coupling is given as a value, since the f shell may be partly filled, and this calculation can't be relied on for which of its orbitals are filled.", "No hyperfine field is given, since at Np it usually comes mostly from the 5f electrons' orbital moment, which needs spin–orbit coupling.", "The remaining notes are on the crystal's structure and ground state.", "The magnetic order is undecided, since the lowest states are too close to rank with confidence.", "The gap depends on the order: in r²SCAN+U and on the same k-points, another state, with opposed spins and no net moment, has a gap that is 0.17 eV wider.", "The electrons with a U may settle in several states, and this is the lowest that a search found in this cell."]}, "run_times": {"this_property": ["r²SCAN single point, 2 runs (12 atoms, spin-polarised): 64 s (75 k-points) and 75 s (200 k-points) on 4 vCPUs (Intel Xeon).", "r²SCAN single point with electric field gradients (12 atoms, 200 k-points, spin-polarised, 800 eV cutoff): 2.7 min on 4 vCPUs (Intel Xeon).", "Together these used 20 vCPU-minutes."]}}